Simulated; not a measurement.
{"formula": "ZnTiTeO6", "space_group": "P-31c", "property": "electric field gradients and quadrupole couplings", "method": {"name": "r²SCAN", "program": "dft", "known_error": "In our tests on 74 crystals, 83 quadrupole couplings of various elements lay typically 10% from the measured ones, and within 25% four times in five, though small ones can be far off."}, "notes": ["The gradients are for atoms at rest. Vzz is the tensor's principal value of largest size. A coupling is the size of eQVzz/h, for the isotope's tabulated quadrupole moment Q (Stone, IAEA, INDC(NDS)-0833, 2021).", "Spin–orbit coupling is left out, which can move the gradients at and beside Te. In our tests it moved some heavy elements' by next to nothing, and Bi's in Bi₂Se₃ by over half.", "The remaining notes are on the crystal's structure and ground state.", "The gap in r²SCAN is typically 20 to 30% too narrow, by our tests."], "values": {"sites": {"Zn": {"Vzz_1e21_V_per_m2": 0.27, "asymmetry": 0.0, "Vzz_axis": "along c", "isotope": "67Zn", "quadrupole_coupling_size_MHz": 0.783, "highest_NQR_line_MHz": 0.235}, "Ti": {"Vzz_1e21_V_per_m2": 2.91, "asymmetry": 0.0, "isotope": "49Ti", "quadrupole_coupling_size_MHz": 17.4, "highest_NQR_line_MHz": 3.73}, "Te": {"Vzz_1e21_V_per_m2": 2.36, "asymmetry": 0.0}, "O": {"Vzz_1e21_V_per_m2": 9.71, "asymmetry": 0.65, "isotope": "17O", "quadrupole_coupling_size_MHz": 6.01, "highest_NQR_line_MHz": 1.68}}}, "structure": {"cell": {"a": 5.08, "c": 8.959}, "sites": [["Zn", "2b", 0, 0, 0], ["Ti", "2c", "1/3", "2/3", 0.25], ["Te", "2d", "2/3", "1/3", 0.25], ["O", "12i", 0.0056, 0.3578, 0.6334]], "relaxed_in": "r²SCAN", "starting_structure": "a calculated one from the Alexandria database"}, "ground_state": {"method": "r²SCAN", "program": "dft", "energy_above_hull_meV_per_atom": 44, "magnetic_order": "none"}, "run_times": {"this_property": ["r²SCAN single point with electric field gradients (18 atoms, 320 k-points): 18 s on 4 vCPUs (AMD EPYC)."]}}